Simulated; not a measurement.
{"material": "GaN/AlN on AlN(0001)", "family": "junctions of wurtzite nitrides and oxides", "design": {"substrate": "AlN", "face": "0001", "first": "GaN", "second": "AlN"}, "junction": "GaN/AlN on AlN(0001)", "substrate": "AlN", "face": "0001", "method": "VASP. Each layer is strained to the substrate's lattice and relaxed in r²SCAN+rVV10. Its band edges are HSE06's, plus the shift that spin–orbit coupling gives the valence edge in r²SCAN. A superlattice of the two, relaxed in r²SCAN, lines them up. An alloy's conduction edge is the centre of its lowest unfolded valley.", "check_against_measurements": {"summary": "Against ten measured wurtzite junctions, all with GaN or ZnO as one side, changes in the barrier for holes were worse than predicting none. That comes from ScAlN on GaN, which missed a second-hand value (Jin et al., 2020, as quoted by Lonergan et al., 2026) by 0.79 eV. Our DFT code gives the same barrier within 0.01, and the cause is unchecked. Scandium was left out of these rules after that was seen. The other nine missed by 0.07 on average, where their measured barriers average only 0.11 and none is over 0.25, so they miss the bar too. Of four barriers for electrons, two came out at about half the measured value, and one at over twice it. Larger barriers are unchecked, and the gaps weren't scored.", "properties": {"barrier for electrons": {"bar": "missed, with only four measured junctions against the six needed, which were 0.18 eV off on barriers that average 0.33", "least_change_taken_as_resolved": "0.35 eV"}, "barrier for holes": {"bar": "missed, with an error in a change of 0.25 eV, or 0.09 without one junction with scandium, where predicting no change has 0.17 and the bar is half of that", "least_change_taken_as_resolved": "0.35 eV"}}, "failed": {"barrier for holes, counting one junction with scandium, which was then left out of the family": "an error in a change of 0.25 eV, against a bar of 0.09 and 0.17 for predicting no change"}}, "limits": "The atoms are at rest and the interfaces abrupt. Each layer is taken as coherent and uniform, whether or not it could be grown so. This method's gaps are mostly too small, by up to about 0.3 eV in cubic III–V compounds, 0.5 in cubic II–VI ones and 0.9 in ZnO, so it can close a narrow gap that is really open. On this polar face the layers' polarisation gives them fields. The barriers are the steps at the interfaces, without those.", "definition": "A barrier is the step in energy that a carrier meets in passing from the first layer into the second, as the mean of the superlattice's two interfaces. For electrons it is the second layer's conduction edge less the first's, and for holes the first layer's valence edge less the second's.", "barriers_eV": {"HSE06": {"electrons": 1.418, "holes": 0.893}, "HSE06 with spin–orbit coupling": {"electrons": 1.418, "holes": 0.894}}, "alignment_as_calculated": "of type I, with both carriers in the first layer", "fields_along_0001_in_the_superlattices_layers_MV_per_cm": [-5.2, 6.0], "first_layer": {"material": "GaN", "cell": "four atoms", "unstrained_a_by_Vegards_law_A": 3.182, "mean_strain_in_plane_percent": -2.51, "strain_along_growth_axis_percent": 1.23, "mean_tensile_stress_in_plane_GPa": -12.4, "mean_bond_lengths_A": {"Ga–N": 1.922}, "band_gap_eV": {"HSE06": 3.326, "HSE06 with spin–orbit coupling": 3.325}, "HSE06_valleys_above_conduction_edge_eV": {"Γ": [0.0], "U": [1.97, 1.97, 1.97], "K": [2.61], "M": [3.36, 3.36, 3.36]}, "r2SCAN_splitting_of_top_two_valence_bands_eV": 0.005, "structure_before_relaxing": {"cell_A": [[3.102, 0.0, 0.0], [-1.551, 2.686, 0.0], [0.0, 0.0, 5.261]], "symbols": ["Ga", "N", "Ga", "N"], "positions_A": [[-0.0, 1.791, 1.315], [-0.0, 1.791, 3.288], [1.551, 0.895, 3.946], [1.551, 0.895, 0.658]]}, "structure_after_relaxing": {"cell_A": [[3.102, 0.0, 0.0], [-1.551, 2.686, 0.0], [0.0, 0.0, 5.245]], "symbols": ["Ga", "N", "Ga", "N"], "positions_A": [[0.0, 1.791, 1.324], [-0.0, 1.791, 3.265], [1.551, 0.895, 3.947], [1.551, 0.895, 0.643]]}}, "second_layer": {"material": "AlN", "cell": "four atoms", "unstrained_a_by_Vegards_law_A": 3.102, "mean_strain_in_plane_percent": 0.0, "strain_along_growth_axis_percent": 0.0, "mean_tensile_stress_in_plane_GPa": 0.0, "mean_bond_lengths_A": {"Al–N": 1.888}, "band_gap_eV": {"HSE06": 5.637, "HSE06 with spin–orbit coupling": 5.636}, "HSE06_valleys_above_conduction_edge_eV": {"Γ": [-0.0], "U": [0.67, 0.67, 0.67], "K": [0.71], "M": [1.55, 1.55, 1.55]}, "r2SCAN_splitting_of_top_two_valence_bands_eV": 0.223, "structure_before_relaxing": {"cell_A": [[3.102, 0.0, 0.0], [-1.551, 2.686, 0.0], [0.0, 0.0, 4.97]], "symbols": ["Al", "N", "Al", "N"], "positions_A": [[-0.0, 1.791, 1.242], [-0.0, 1.791, 3.106], [1.551, 0.895, 3.728], [1.551, 0.895, 0.621]]}, "structure_after_relaxing": {"cell_A": [[3.102, 0.0, 0.0], [-1.551, 2.686, 0.0], [0.0, 0.0, 4.97]], "symbols": ["Al", "N", "Al", "N"], "positions_A": [[0.0, 1.791, 1.226], [-0.0, 1.791, 3.123], [1.551, 0.895, 3.711], [1.551, 0.895, 0.638]]}}, "superlattice_before_relaxing": {"cell_A": [[3.102, 0.0, 0.0], [-1.551, 2.686, 0.0], [0.0, 0.0, 30.645]], "symbols": ["Ga", "N", "Ga", "N", "Ga", "N", "Ga", "N", "Ga", "N", "Ga", "N", "Al", "N", "Al", "N", "Al", "N", "Al", "N", "Al", "N", "Al", "N"], "positions_A": [[0.0, 1.791, 1.324], [-0.0, 1.791, 3.265], [1.551, 0.895, 3.947], [1.551, 0.895, 0.643], [0.0, 1.791, 6.569], [-0.0, 1.791, 8.51], [1.551, 0.895, 9.191], [1.551, 0.895, 5.887], [0.0, 1.791, 11.814], [-0.0, 1.791, 13.754], [1.551, 0.895, 14.436], [1.551, 0.895, 11.132], [-0.0, 1.791, 16.96], [-0.0, 1.791, 18.857], [1.551, 0.895, 19.445], [1.551, 0.895, 16.372], [-0.0, 1.791, 21.93], [-0.0, 1.791, 23.827], [1.551, 0.895, 24.415], [1.551, 0.895, 21.342], [-0.0, 1.791, 26.901], [-0.0, 1.791, 28.798], [1.551, 0.895, 29.386], [1.551, 0.895, 26.312]]}, "superlattice_after_relaxing": {"cell_A": [[3.102, 0.0, 0.0], [-1.551, 2.686, 0.0], [0.0, 0.0, 30.645]], "symbols": ["Ga", "N", "Ga", "N", "Ga", "N", "Ga", "N", "Ga", "N", "Ga", "N", "Al", "N", "Al", "N", "Al", "N", "Al", "N", "Al", "N", "Al", "N"], "positions_A": [[0.0, 1.791, 1.317], [0.0, 1.791, 3.266], [1.551, 0.895, 3.934], [1.551, 0.895, 0.636], [0.0, 1.791, 6.554], [-0.0, 1.791, 8.505], [1.551, 0.895, 9.176], [1.551, 0.895, 5.885], [0.0, 1.791, 11.799], [-0.0, 1.791, 13.751], [1.551, 0.895, 14.425], [1.551, 0.895, 11.128], [-0.0, 1.791, 16.971], [-0.0, 1.791, 18.857], [1.551, 0.896, 19.457], [1.551, 0.896, 16.383], [0.0, 1.791, 21.943], [0.0, 1.791, 23.829], [1.551, 0.896, 24.429], [1.551, 0.896, 21.343], [0.0, 1.791, 26.916], [0.0, 1.791, 28.801], [1.551, 0.895, 29.398], [1.551, 0.896, 26.315]]}, "run_times": ["r²SCAN+rVV10 relaxation of a strained layer in VASP, 2 runs (4 atoms): 96 to 98 s each on 16 vCPUs (AMD EPYC, Intel Xeon).", "r²SCAN and HSE06 levels of a strained layer in VASP, 2 runs (4 atoms): 66 to 417 s each on 16 vCPUs (AMD EPYC).", "r²SCAN levels of a strained layer, without and with spin–orbit coupling, in VASP, 2 runs (4 atoms): 37 to 74 s each on 16 vCPUs (AMD EPYC, Intel Xeon).", "r²SCAN relaxation of the superlattice in VASP (24 atoms): 278 s on 16 vCPUs (AMD EPYC)."]}